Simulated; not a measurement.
{"formula": "CrAl", "space_group": "P4/nmm", "property": "altermagnetism and spin splitting", "method": {"name": "r²SCAN", "program": "dft", "known_error": "Its classing of a given order agreed with a second analysis for all 137 antiferromagnets in our tests, so it is as sure as the calculated order and structure."}, "notes": ["In the calculated order, spins are opposed in all of the Cr–Cr pairs at 2.52 Å and in none at 3.03 Å. The real crystal's pattern can be another.", "The remaining notes are on the crystal's structure and ground state.", "r²SCAN puts the magnetic metals Cr, Fe and Co too low in energy beside many of their compounds, so one that has been made can seem unstable, most of all where that element is among its competing phases.", "r²SCAN can give a metal moments that are too large, or that the real one lacks, and can choose the wrong order."], "values": {"is_altermagnet": false, "largest_spin_moment_within_a_sphere_μB": 2.14}, "structure": {"origin_choice": 2, "cell": {"a": 3.034, "c": 5.914}, "sites": [["Cr", "2c", 0.25, 0.25, 0.1121], ["Al", "2c", 0.25, 0.25, 0.6392]], "relaxed_in": "r²SCAN", "starting_structure": "a calculated one from the Alexandria database"}, "ground_state": {"method": "r²SCAN", "program": "dft", "energy_above_hull_meV_per_atom": 138, "magnetic_order": "antiferromagnetic"}, "notes_on_the_results": {"notes": ["It isn't an altermagnet, since an inversion takes one spin's atoms to the other's, which makes the two spins' bands the same at every k-point. None of the orders that were searched is one.", "The remaining notes are on the crystal's structure and ground state.", "The crystal lies 138 meV per atom above another structure of this formula, one built by analogy with a form of MnAl, in space group Pm-3m."]}}